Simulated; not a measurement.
{"formula": "ZrCr3", "space_group": "R-3m", "property": "magnetic moments under pressure", "method": {"name": "r²SCAN, from cells of slightly less and more volume with the shape and atoms relaxed, at 0 K", "program": "dft", "known_error": "In our tests of r²SCAN on three strongly magnetic metals, the net moment's fall with pressure was within 12% of the measured one in two of them, but three times too small in YFe₂, and in 29 crystals whose d ln m/d ln V was 1 or more, another meta-GGA found no magnetic order in half, and typically differed by a factor of two in the rest."}, "notes": ["r²SCAN can give V, Cr or Mn moments that are too large, or that the real metal lacks, and may then make it far too soft. In one test, on ten metals in which a third or more of the atoms were of those elements and had at least 1 μB, three bulk moduli were 24 to 43% below the measured ones, and the rest within 18%.", "The remaining notes are on the crystal's structure and ground state.", "r²SCAN puts the magnetic metals Cr, Fe and Co too low in energy beside many of their compounds, so one that has been made can seem unstable, most of all where that element is among its competing phases.", "r²SCAN can give a metal moments that are too large, or that the real one lacks, and can choose the wrong order.", "r²SCAN's large moments on Cr made several metals' volumes over 5% too large in our tests."], "caution": "The crystal's structure or ground state is in some doubt; see the notes after the results.", "values": {"log_moment_slope_with_log_volume": 1.63, "hydrostatic_bulk_modulus_GPa": 84.5}, "structure": {"cell": {"a": 5.442, "c": 22.876}, "sites": [["Zr", "3a", 0, 0, 0], ["Zr", "6c", 0, 0, 0.1424], ["Cr", "3b", 0, 0, 0.5], ["Cr", "6c", 0, 0, 0.3337], ["Cr", "18h", 0.1678, 0.8322, 0.4152]], "relaxed_in": "r²SCAN", "starting_structure": "a guess, made by putting other elements into a known structure and scaling its cell"}, "ground_state": {"method": "r²SCAN", "program": "dft", "energy_above_hull_meV_per_atom": 230, "magnetic_order": "ferrimagnetic"}, "notes_on_the_results": {"notes": ["With 2% less and more volume (steps of 0.02 in ln V), and the shape and atoms relaxed, in the same magnetic order, the pressure changes by +1.74 and −1.64 GPa, which is a bulk modulus of 84.5 GPa. Each 1% of volume changes a by 0.31% and c by 0.37%.", "The integral of the spin density's size, which is 2.38 μB per atom, changes by −3.38% when squeezed and by +3.14% when stretched, so d ln m/d ln V is 1.63. The net moment changes by −0.034 and +0.029 μB per formula unit.", "The remaining notes are on the crystal's structure and ground state.", "The crystal's relaxation moved far from the starting structure."]}, "run_times": {"this_property": ["r²SCAN relaxation in a fixed cell, 5 runs (12 atoms, 500 k-points, spin-polarised): from 18 s to 32 s (both of those: 1 step) on 16 vCPUs, summing to 2.3 min."]}}